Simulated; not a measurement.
{"formula": "Cu5AgZn6", "space_group": "Cmmm", "property": "relaxed structure and formation energy", "method": {"name": "r²SCAN", "program": "dft", "known_error": "On alloys and other crystals with few anions or none in our tests, it missed measured formation enthalpies by 0.05 eV per atom and volumes by 1.5% on average. Its competing phases and elements may have used any of our builds. Put on one zero, their energies agreed within 0.13 meV per atom in nine of ten, but about one magnetic run in fifty ended in another state."}, "notes": ["DFT took every step of the relaxation. No distortion of lower symmetry was looked for, except any that an order of spins or orbitals brings, so the crystal may be unstable against one.", "The hull is built from a list of measured and predicted phases of these elements, in the same method. Most of those were relaxed by a learned potential and then loosely by DFT, which in a few left the potential's cell as it was.", "In our tests the cohesive energies of 22 transition metals missed by 0.4 eV per atom on average, and a compound carries its elements' errors in proportion.", "The states at the Fermi level are averaged over about 0.1 eV.", "A label such as Cu1 counts that element's sites, in the structure's order.", "The formation energy is relative to fcc Cu, fcc Ag and hcp Zn.", "Our list of phases has no other structure of this formula, so none was compared."], "caution": "Some of these results are doubtful; see the notes after them.", "values": {"formation_energy_eV_per_atom": -0.077, "energy_above_hull_meV_per_atom": 30, "cohesive_energy_eV_per_atom": 2.67, "band_gap_eV": 0.0, "states_at_fermi_level_per_eV_per_atom": 0.23, "unenhanced_sommerfeld_coefficient_mJ_per_K2_per_mol_of_atoms": 0.54, "density_g_per_cm3": 8.71, "volume_Å3_per_atom": 12.99, "magnetic_order": "none", "dimensions_of_bonding": 3, "is_polar": false, "nearest_neighbours_Å": {"Cu–Zn": 2.53, "Ag–Zn": 2.65}, "neighbours": {"Cu1": "8 Zn (4 at 2.53 and 4 at 2.59 Å) and 4 Cu at 2.76 Å [cuboctahedron]", "Cu2": "8 Zn (4 at 2.53 and 4 at 2.55 Å) and 4 Cu (2 at 2.76 and 2 at 2.77 Å) [cuboctahedron]", "Cu3": "8 Zn (2 at 2.56, 4 at 2.62 and 2 at 2.69 Å), 2 Cu at 2.69 Å and 2 Ag at 2.80 Å [cuboctahedron]", "Ag": "8 Zn (4 at 2.65 and 4 at 2.66 Å) and 4 Cu at 2.80 Å [cuboctahedron]", "Zn1": "6 Cu (4 at 2.53 and 2 at 2.69 Å), 2 Ag at 2.65 Å and 4 Zn at 2.79 Å [cuboctahedron]", "Zn2": "7 Cu at 2.53 to 2.62 Å, 1 Ag at 2.66 Å and 4 Zn (2 at 2.70 and 2 at 2.79 Å) [cuboctahedron]"}, "shortest_distances_of_other_pairs_Å": {"Ag–Ag": 3.9}, "lowest_mixture_of_other_formulas": [{"formula": "Cu5Zn8", "space_group": "I-43m", "share_of_atoms": 0.741, "formation_energy_eV_per_atom": -0.126, "structure_is_from": "the Materials Project"}, {"formula": "Cu3Zn", "space_group": "Pm-3m", "share_of_atoms": 0.175, "formation_energy_eV_per_atom": -0.076, "structure_is_by_analogy": true}, {"formula": "Ag", "share_of_atoms": 0.083}], "energy_above_that_mixture_meV_per_atom": 30}, "structure": {"cell": {"a": 3.902, "b": 11.739, "c": 6.805}, "sites": [["Cu", "2a", 0, 0, 0], ["Cu", "4i", 0, 0.3338, 0], ["Cu", "4j", 0, 0.3286, 0.5], ["Ag", "2d", 0, 0, 0.5], ["Zn", "4l", 0, 0.5, 0.2366], ["Zn", "8n", 0, 0.1702, 0.2421]], "relaxed_in": "r²SCAN", "before_relaxation": {"source": "a calculated one from the Alexandria database", "space_group": "C2/m", "cell": {"a": 4.008, "b": 12.061, "c": 6.756, "beta": 91.08}, "sites": [["Cu", "2a", 0, 0, 0], ["Cu", "4g", 0, 0.334, 0], ["Cu", "4h", 0, 0.3293, 0.5], ["Ag", "2c", 0, 0, 0.5], ["Zn", "4i", 0.4995, 0, 0.2365], ["Zn", "8j", 0.0017, 0.1704, 0.2419]]}}, "notes_on_the_results": {"notes": ["The crystal's relaxation began in space group C2/m with 12 atoms in the primitive cell, and ended within 0.03 Å of the higher symmetry of space group Cmmm.", "Started from a learned potential's guess instead, DFT relaxes the crystal into another form, which isn't clearly lower.", "No lower state came from starting with parallel spins."]}, "run_times": {"relaxation_and_ground_state": ["The learned potential PET-MAD, first guess at the structure, which DFT may not use (12 atoms): 11 s on 4 vCPUs (AMD EPYC).", "r²SCAN single point, 7 runs (12 atoms): from 16 s (216 k-points, light settings) to 40 s (540 k-points) on 4 vCPUs (Intel Xeon), summing to 3.2 min.", "r²SCAN single point, 2 runs (12 atoms, 192 k-points, spin-polarised, light settings): 10 to 15 s each on 16 vCPUs (Intel Xeon).", "r²SCAN relaxation, 5 runs (12 atoms): from 6 s (96 k-points, 5 steps) to 39 s (540 k-points, 10 steps) on 16 vCPUs, summing to 1.8 min.", "r²SCAN single point with band energies (12 atoms, 300 k-points, bands at 244 k-points): 26 s on 16 vCPUs (Intel Xeon).", "Together these used 56 vCPU-minutes."]}}